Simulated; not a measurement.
{"formula": "NaLuS2", "space_group": "R-3m", "property": "relaxed structure and ground state", "method": {"name": "r²SCAN+D3", "program": "dft", "in_general": "The crystal is relaxed with density functional theory in a plane-wave PAW code, using r²SCAN+D3, with spin. That is r²SCAN, a meta-GGA functional, with the D3(BJ) correction for dispersion forces. DFT starts from a learned potential's guess (PET-MAD or PET-OMat) where that lies near the starting structure, and from the starting structure too where the guess goes far. A few collinear magnetic orders are tried wherever a moment survives, and the relaxation keeps the starting symmetry unless such an order lowers it. All this is at 0 K, for perfectly ordered crystals, without zero-point energy, spin–orbit coupling or a Hubbard U. D3 adds an attraction between pairs of atoms, whose strength goes by their elements and their numbers of neighbours. It is used with Becke–Johnson damping and without its three-body term. D4 has one, but its pair terms differ too, since they depend on charges and have other fitted numbers. In the binding between layers, chains or molecules, that difference outweighed the triples in about half of 38 crystals that we compared. For some elements the pairs' strength can change abruptly with the number of neighbours, which put steps of up to 75 meV per atom in the energies of their measured crystals as we scaled the cells. Such steps turned up with Cr, Mn, Fe, Co, Ni, Ge, Mo, Tc, Ru, Pd, In, Sn, W, Re, Tl and Pb, though seldom with some of them."}, "structure": {"cell": {"a": 3.863, "c": 19.61}, "sites": [["Na", "3a", 0, 0, 0], ["Lu", "3b", 0, 0, 0.5], ["S", "6c", 0, 0, 0.2423]], "relaxed_in": "r²SCAN+D3", "starting_structure": "a measured one from the Crystallography Open Database", "before_relaxation": {"space_group": "R-3m", "cell": {"a": 3.891, "c": 19.85}, "sites": [["Na", "3a", 0, 0, 0], ["Lu", "3b", 0, 0, 0.5], ["S", "6c", 0, 0, 0.2415]]}}, "values": {"volume_Å3_per_atom": 21.12, "density_g_per_cm3": 5.15, "formation_energy_eV_per_atom": -2.142, "band_gap_eV": 2.62, "least_direct_gap_eV": 3.62, "magnetic_order": "none"}, "measured": ["Measured at 300 K: a = 3.891 Å and c = 19.850 Å (Fábry et al., Acta Crystallographica C, 2014; COD 2019541). The relaxed volume is 2.6% smaller. In the measured cell, the relaxed fractional coordinates put every atom within 0.02 Å of its measured place."], "notes_on_the_results": {"notes": ["Relaxed NaLuS₂: space group R-3m, 4 atoms in the primitive cell, 21.12 Å³ per atom, 5.15 g/cm³", "Neighbours: Na has 6 S at 2.86 Å [NaS₆ octahedron, angles 85 to 95°]. Lu has 6 S at 2.68 Å [LuS₆ octahedron]. S has 3 Lu at 2.68 Å and 3 Na at 2.86 Å. The shortest Na–Na distance is 3.86 Å, Lu–Lu 3.86 Å and Na–Lu 3.96 Å.", "Formation energy: −2.142 eV per atom, from bcc Na (space group Im-3m), hcp Lu (space group P6_3/mmc, ferromagnetic in r²SCAN+D3, unlike the real metal; the moments lower it by about 25 meV per atom) and orthorhombic S₈ (space group Fddd).", "Magnetism: no moments survive from a start with parallel spins.", "Band gap (r²SCAN+D3): 2.62 eV, indirect, from Γ to the zone-boundary point k = (0, 0.5, 1). The least direct gap is 3.62 eV, at the zone-boundary point k = (0, 0.5, 1). Here k is in the reciprocal axes of the conventional cell."]}, "run_times": {"this_calculation": ["r²SCAN+D3 single point, 2 runs (4 atoms): 3 s (500 k-points) and 4 s (108 k-points, spin-polarised) on 4 vCPUs (AMD EPYC).", "r²SCAN+D3 relaxation (4 atoms, 108 k-points, 5 steps): 4 s on 4 vCPUs (AMD EPYC).", "r²SCAN+D3 single point with band energies, 2 runs (4 atoms, 108 k-points): 3 s (bands at 8 k-points) and 4 s (bands at 88 k-points) on 4 vCPUs (AMD EPYC).", "s-dftd3, D3 dispersion energies at several volumes (4 atoms): 1 s on 4 vCPUs (AMD EPYC).", "Together these used 76 vCPU-seconds."]}}